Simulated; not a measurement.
{"formula": "Sc12TiIn3", "space_group": "P4/mmm", "property": "magnetic ground state among collinear orders", "method": {"name": "r²SCAN", "program": "dft", "known_error": "On metals with no moment on V to Ni or in an f shell in our tests, it told rightly whether a magnet has a net moment or is an antiferromagnet in 4 of 7, gave moments to 7 of 18 that have no magnetic order, and made weak magnets' moments several times too large. Its competing phases and elements may have used any of our builds. Put on one zero, their energies agreed within 0.13 meV per atom in nine of ten, but about one magnetic run in fifty ended in another state."}, "notes": ["The moments are spins alone, and a site's is that within a sphere whose radius is about 0.4 of its atom's shortest bond.", "A label such as Sc1 counts that element's sites, in the structure's order.", "The polarisation is averaged over about 0.1 eV.", "r²SCAN can give a metal moments that are too large, or that the real one lacks, and can choose the wrong order."], "caution": "Some of these results are doubtful; see the notes after them.", "values": {"magnetic_order": "ferrimagnetic", "kind_of_order_is_decided_in_this_method": true, "net_moment_μB_per_formula_unit": 3.26, "magnetisation_T": 0.1, "site_moments_μB": {"Sc1": 0.05, "Sc2": 0.42, "Sc3": 0.43, "Sc4": 0.08, "Sc5": 0.48, "Ti": -1.16, "In1": -0.07, "In2": -0.06}, "spin_polarisation_at_fermi_level_percent": 73, "list_of_orders": [{"order": "the ground state's order (spins opposed in none of the Sc2–Sc5 pairs at 3.20 Å, none of the Ti–Ti pairs at 4.52 Å and all of the Sc3–Ti pairs at 5.59 Å)", "energy_meV_per_magnetic_atom": -5.9}, {"order": "parallel spins", "energy_meV_per_magnetic_atom": 0}, {"order": "spins opposed in all of the Sc2–Sc5 pairs at 3.20 Å, none of the Ti–Ti pairs at 4.52 Å and none of the Sc3–Ti pairs at 5.59 Å", "energy_meV_per_magnetic_atom": 16.1}]}, "structure": {"cell": {"a": 4.508, "c": 18.217}, "sites": [["Sc", "1a", 0, 0, 0], ["Sc", "1b", 0, 0, 0.5], ["Sc", "2g", 0, 0, 0.2527], ["Sc", "4i", 0, 0.5, 0.1244], ["Sc", "4i", 0, 0.5, 0.3753], ["Ti", "1c", 0.5, 0.5, 0], ["In", "1d", 0.5, 0.5, 0.5], ["In", "2h", 0.5, 0.5, 0.2507]], "relaxed_in": "r²SCAN", "starting_structure": "a calculated one from the Alexandria database"}, "ground_state": {"method": "r²SCAN", "program": "dft", "energy_above_hull_meV_per_atom": 49}, "notes_on_the_results": {"notes": ["By their coarse meshes of k-points, the list's energies can be several meV off.", "The largest moments, on Ti, are outweighed by an opposed spin that is spread over the other atoms and between them.", "This is the lowest state found from 50 collinear starts. The list's distances and energies, per Ti, are from rougher runs with fewer k-points, on the structure relaxed from parallel spins. With the two compared states relaxed and with the full k-points, this state lies 12.0 meV per Ti below parallel spins. The list leaves out further states, from +36 up."]}}